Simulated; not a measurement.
{"formula": "K2PbO3", "space_group": "P6_3/mcm", "property": "spin–orbit splittings at the band edges", "method": {"name": "r²SCAN with spin–orbit coupling", "program": "dft", "known_error": "In our tests on 11 semiconductors with no atom heavier than tellurium, r²SCAN's split-off energies were typically 5% under the measured ones (in Carrier and Wei, arXiv:cond-mat/0403409), while its gaps are usually too narrow, and its spin splittings have had only one test against measurement (Sakano et al., arXiv:1205.3005)."}, "notes": ["The bands, and so the gap, were made self-consistent with spin–orbit coupling, with no atom moved.", "The crystal has an inversion, which with time reversal keeps every level twofold, so no band's spins are split.", "The remaining notes are on the crystal's structure and ground state.", "The measured crystal that matches it was made under high pressure, and may be only metastable at normal pressure.", "The gap in r²SCAN is typically 20 to 30% too narrow, by our tests."], "caution": "The crystal's structure or ground state is in some doubt; see the notes after the results.", "structure": {"cell": {"a": 6.014, "c": 12.405}, "sites": [["K", "2b", 0, 0, 0], ["K", "6g", 0.3113, 0, 0.25], ["Pb", "4d", "1/3", "2/3", 0], ["O", "12k", 0.3867, 0, 0.6001]], "relaxed_in": "r²SCAN", "starting_structure": "a measured one from the Crystallography Open Database"}, "values": {"r²SCAN_gap_without_the_coupling_eV": 1.69, "r²SCAN_gap_with_the_coupling_eV": 1.7, "valence_top_at": "M", "conduction_bottom_at": "Γ", "valence_spin_splitting_meV": 0, "valence_spin_splitting_coefficient_α_eV_Å": 0, "conduction_spin_splitting_meV": 0, "conduction_spin_splitting_coefficient_α_eV_Å": 0}, "ground_state": {"method": "r²SCAN", "program": "dft", "energy_above_hull_meV_per_atom": 0, "magnetic_order": "none"}, "notes_on_the_results": {"notes": ["Without the coupling, neither edge is a threefold level that lies clear of the other bands, so no split-off energy is given.", "The remaining notes are on the crystal's structure and ground state.", "Learned potentials relaxed some other structures of this formula and put them higher, and DFT didn't calculate them, so one may still be lower."]}, "run_times": {"this_property": ["r²SCAN+SOC single point with band energies (24 atoms, 32 k-points, with a search for the band edges over many further k-points): 20 s on 16 vCPUs (AMD EPYC)."]}}